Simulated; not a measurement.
{"formula": "YAuAl", "space_group": "P-62m", "property": "Mössbauer parameters", "of": {"nucleus": "197Au"}, "method": {"name": "r²SCAN", "program": "dft", "known_error": "Those of linear gold(I) were 11 to 38% too small, and those of square-planar gold(III) up to 1.9 mm/s off, most of all where the measured one is near zero."}, "notes": ["Spin–orbit coupling is left out, which can move the gradients at and beside Au. In our tests it moved some heavy elements' by next to nothing, and Bi's in Bi₂Se₃ by over half.", "The line was fitted to shifts from −1.47 to +2.45 mm/s, so one outside that range may be further off."], "caution": "The crystal's structure or ground state is in some doubt; see the notes after the results.", "values": {"sites": {"Au1": {"isomer_shift_mm_per_s": null, "quadrupole_splitting_mm_per_s": -1.15, "Vzz_1e21_V_per_m2": -10.9, "asymmetry": 0, "Vzz_axis": "along c"}, "Au2": {"isomer_shift_mm_per_s": null, "quadrupole_splitting_mm_per_s": 2.5, "Vzz_1e21_V_per_m2": 23.6, "asymmetry": 0, "Vzz_axis": "along c"}}}, "structure": {"cell": {"a": 7.262, "c": 4.099}, "sites": [["Y", "3f", 0.4147, 0, 0], ["Au", "1a", 0, 0, 0], ["Au", "2d", "1/3", "2/3", 0.5], ["Al", "3g", 0.7613, 0, 0.5]], "relaxed_in": "r²SCAN", "starting_structure": "a calculated one from the Alexandria database"}, "ground_state": {"method": "r²SCAN", "program": "dft", "energy_above_hull_meV_per_atom": 12, "magnetic_order": "none"}, "notes_on_the_results": {"notes": ["The parameters are for atoms at rest. Velocities are for the γ ray of 77.3 keV. The splitting has the sign of eQVzz, for the ground level's tabulated quadrupole moment Q of +547 mb (Stone, IAEA, INDC(NDS)-0833, 2021). A site's number counts its element's sites in the structure's order.", "At Au1 the isomer shift comes out as +5.07 mm/s.", "At Au2 the isomer shift comes out as +5.91 mm/s.", "By Löwdin's projections in the DFT code, Au1's d orbitals hold 9.49 electrons, and dxy + dx²−y² − (dxz + dyz)/2 − dz² is +0.04, with z along the axis of Vzz; Au2's d orbitals hold 9.53 electrons, and dxy + dx²−y² − (dxz + dyz)/2 − dz² is +0.01, with z along the axis of Vzz. These counts move charge from anions to cations, so they compare only between sites with like neighbours, and to about 0.03 electron. A positive imbalance makes Vzz more positive, but uneven p orbitals, which aren't counted, often outweigh it.", "The isomer shift is against a source in Pt, from the density at the nucleus by a straight line that is fitted to the measured shifts of 12 sites. It misses those by nearly a fifth of their range, so the shift isn't given as a value.", "The remaining notes are on the crystal's structure and ground state.", "The crystal lies 12 meV per atom above another structure of this formula, one from the Materials Project in space group Pnma."]}, "run_times": {"this_property": ["r²SCAN single point with electric field gradients (9 atoms, 2,880 k-points): 77 s on 4 vCPUs (Intel Xeon).", "r²SCAN single point with electric field gradients on a coarser k-mesh as a check (9 atoms, 1,296 k-points): 69 s on 4 vCPUs (Intel Xeon).", "r²SCAN single point (9 atoms, 588 k-points): 24 s on 4 vCPUs (AMD EPYC).", "Together these used 11 vCPU-minutes."]}}